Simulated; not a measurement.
{"formula": "Ru3P2", "space_group": "P-3m1", "property": "band gap", "method": {"name": "HSE06, without phonons or spin–orbit coupling", "program": "dft", "known_error": "In our tests HSE06 closed several narrow gaps, of up to 0.3 eV, and an optical one of 0.75 eV. A zero can also be false where the real crystal has a lower symmetry."}, "structure": {"cell": {"a": 3.791, "c": 5.528}, "sites": [["Ru", "1a", 0, 0, 0], ["Ru", "2d", "1/3", "2/3", 0.3375], ["P", "2d", "1/3", "2/3", 0.7674]], "relaxed_in": "r²SCAN", "starting_structure": "a calculated one from the Alexandria database"}, "values": {"band_gap_eV": 0.0}, "ground_state": {"method": "r²SCAN", "program": "dft", "energy_above_hull_meV_per_atom": 0, "band_gap_eV": 0.0, "magnetic_order": "none"}, "run_times": {"this_property": ["HSE06 single point with band energies (5 atoms, 240 k-points, bands at 5 k-points): 17 s on 16 vCPUs (AMD EPYC)."]}}